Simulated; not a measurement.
{"subject": "A step of wet etching: the Si–N bond of Si(CH₃)₃–NHSiH₃, attacked in water by HF₂⁻, with 3 further water molecules", "context": "The cluster is a free molecule that stands for one site of SiCN, with no lattice to hold it. The etchant is met in buffered and dilute HF. Clusters and etchants are crossed systematically, so this needn't be a workable etch, and one step's rate isn't a film's etch rate.", "cluster_smiles": "C[Si:1](C)(C)[NH:2][SiH3]", "etchant_smiles": "[F-:3].F", "numbered_atoms": "1 is the centre, 2 leaves it, and 3 or an atom like it attacks. Protons on N, O, S and halogens are free to move, so the names are of the starting forms.", "total_charge": -1, "method": {"search": "A learned potential (OrbMol-v2), with a correction for the solvent that we fitted to DFT, searched at random for the complexes, intermediates and saddles, with protons passing directly or by way of the other molecules. It kept only paths on which the named etchant breaks the named bond, though a water may bind the centre too, and which leave the cluster's other bonds whole. So an attack by another of the molecules, on another bond or on a capping group may be faster. Most of that search ran on a quicker network that we taught to copy the potential, which then refined the lowest. All structures are closed shells, so no path by way of radicals, or of the solid's own electrons and holes, was searched.", "structures_and_vibrations": "B3LYP-D4 in PySCF, in a C-PCM continuum of water with SMD's radii (but at least 2 Å for metals), then converged the lowest candidates, followed each saddle downhill to both its ends by relaxations in short steps, and gave the vibrations, by differences of its forces. Its basis is def2-SVP on H to F, and def2-TZVP on heavier atoms without the main groups' f functions, with diffuse functions on N, chalcogens and halogens. Every structure, vibration and energy here is from DFT or beyond. ", "energies": "Final energies are single points by PySCF, in the def2-TZVPD basis with density fitting, in SMD's continuum of water at 25 °C, with SMD18's radii for Br and I and at least 2 Å for each metal. Elements past Kr have def2's scalar-relativistic core potentials, and there is no other relativity, no spin–orbit coupling and no counterpoise correction. The second continuum is C-PCM, with 1.2 times the van der Waals radii (1.32 Å for H, and at least 2.4 Å for metals) and no surface tensions. The values in a vacuum are on the same structures. There most ions with two or more negative charges don't bind their last electrons, which only the basis holds in. CCSD(T) is a composite estimate of its basis limit in a vacuum, with ωB97M-V's solvation energy added: Hartree–Fock in quadruple zeta, MP2's correlation extrapolated from triple and quadruple zeta (both by PySCF), and Psi4's DLPNO-CCSD(T) less its local MP2 in triple zeta, with its normal cut-offs, but for a tight one on pairs and looser ones on triples. The bases are jun-cc-pV(n+d)Z for H, B to F and Al to Cl, cc-pwCVnZ for the d block, and aug-cc-pwCVnZ less its highest diffuse shell for the heavier p block, with core potentials from Cu on. The d block's outer cores and the heavier p block's d shells are correlated, and other cores are frozen. On 14 small reactions of ours, the local approximation was 0.014 eV (0.6% of their mean size) from canonical CCSD(T) on average, and at most 0.04 eV (3%), and bound every complex a little too weakly.", "charges_and_bond_orders": "Charges, Wiberg's bond orders (both in intrinsic atomic orbitals) and frontier levels are ωB97M-V's in SMD. Atoms are numbered by their lines in that point's own structure, and angles are in degrees.", "free_energies": "A free energy adds to each method's energy the zero-point and thermal terms of a rigid rotor and harmonic oscillator, with Grimme's free-rotor entropy for soft modes, at 1 mol/L. Each state is the lowest arrangement that was found for it, with no symmetry number or entropy of conformers, so values are for one bond. Changes of conformer and of hydrogen bonds, the moves of protons away from an intermediate's centre or within the reactants' and products' complexes, and a metal's uptake of water are all taken to be fast.", "barriers_and_rates": "The barrier is the largest rise in free energy along the path, from the separate reactants, their complex, or any intermediate that is reached before that rise's top. B3LYP-D4, with estimated thermal terms, judges which minima off the path are so reached. But where such a minimum seemed deep enough to raise the barrier, and its way in lay within about 30 kJ/mol of that top, ωB97M-V at 25 °C settles it for all methods. Every method's barrier is along the path that is lowest by ωB97M-V, which needn't be its own lowest. Rates are Eyring's, with no tunnelling or recrossing. The continuum is that of pure water at 25 °C at every temperature, which is a rough stand-in for a hot or concentrated bath, and its own entropy is counted in the energy. Bringing molecules together costs a gas's entropy here, so a barrier from the separate reactants probably grows too fast with temperature, by roughly 15 kJ/mol in 100 K, and these rates give no reliable activation energy."}, "known_errors": "These calculations missed their check against measurements, in every method. On 31 measured rates of molecules in water, ωB97M-V's barriers are 13 kJ/mol (17%) off on average, which is over a hundredfold in rate. It orders 49 of 53 clearly different pairs of molecules' rates rightly, but its differences are about as far off as the measured ones are large. Against 19 etch rates of Si, Ge and their compounds, each taken as one site's barrier, it's 27 kJ/mol (30%) off, and orders only 16 of 21 clear pairs rightly, so it doesn't predict selectivities. Its 22 activation energies are 30 kJ/mol (51%) too low on average. No molecule tested an oxidation, fluoride's attack on Si, or any bond of Si or Ge but Si–O, and nothing tested HfO₂, ZrO₂, a low-k film or any III–V compound but AlN. For Si–N bonds, ωB97M-V's barriers are 38 kJ/mol (40%) too low on average against six etch rates of silicon nitride, and they wrongly make it faster than silica in dilute HF. In our own tests, three new searches in place of the one, with an earlier and less thorough way of following them up, moved 102 barriers by 4 kJ/mol (6%) on average, 13 of them by over 10, and by at most 26. Converging and vibrating the structures again in a triple-zeta basis on every atom moved 21 smaller cases' barriers by 1.2 kJ/mol (1.4%) on average, and by at most 4. The forces leave out the grid's response. Adding it, on a finer grid, moved 34 structures' free energies by 0.3 kJ/mol on average (0.4% of a typical barrier), and by at most 3.", "separate_reactants": {"about": "The zero of every level is the cluster alone at 1 mol/L, and the etchant together with its waters at 1 mol/L, each in the continuum. The etchant's waters are arranged as in a further search, for forms with fewer hydrogen bonds, whose softer vibrations lower the free energy. ", "cluster": {"centre": "Si2", "centre's_charge": 1.53, "centre's_neighbours": [{"atoms": "Si2–N5", "group": "NH(Si), which leaves", "length_ang": 1.749, "bond_order": 0.78, "charge": -1.18, "hydrogen_bonds_accepted": 0}, {"atoms": "Si2–C1", "group": "CH₃", "length_ang": 1.871, "bond_order": 0.82, "charge": -0.91, "angle_from_the_leaving_atom": 110}, {"atoms": "Si2–C3", "group": "CH₃", "length_ang": 1.872, "bond_order": 0.82, "charge": -0.91, "angle_from_the_leaving_atom": 110}, {"atoms": "Si2–C4", "group": "CH₃", "length_ang": 1.87, "bond_order": 0.84, "charge": -0.91, "angle_from_the_leaving_atom": 107}], "highest_filled_eV": -9.234, "lowest_empty_eV": 1.017}, "etchant_with_its_waters": {"molecules": "HF₂⁻ + 3 H₂O", "highest_filled_eV": -11.33, "imaginary_modes_counted_as_real_per_cm": ["52i"]}}, "mechanism": "associative: the centre takes a new group, and the bond breaks afterwards", "lowest_path_found": [{"point": "the reactants' complex", "molecules": "Si₂C₃H₁₃N + HF₂⁻ + 3 H₂O", "free_energy_at_25_C_kJ_per_mol": {"ωB97M-V": 36.0, "PBE0-D3(BJ)": 32.0, "r²SCAN-D4": 28.1, "LC-ωPBE-D3(BJ)": 38.9, "ωB97M-V in C-PCM": 37.9}, "energy_without_thermal_terms_by_ωB97M-V_kJ_per_mol": -36.8, "centre": "Si2", "centre's_charge": 1.51, "centre's_neighbours": [{"atoms": "Si2–N5", "group": "NH(Si), which leaves", "length_ang": 1.761, "bond_order": 0.76, "charge": -1.17, "hydrogen_bonds_accepted": 1}, {"atoms": "Si2–C1", "group": "CH₃", "length_ang": 1.866, "bond_order": 0.85, "charge": -0.89, "angle_from_the_leaving_atom": 107}, {"atoms": "Si2–C3", "group": "CH₃", "length_ang": 1.869, "bond_order": 0.83, "charge": -0.9, "angle_from_the_leaving_atom": 108}, {"atoms": "Si2–C4", "group": "CH₃", "length_ang": 1.873, "bond_order": 0.82, "charge": -0.9, "angle_from_the_leaving_atom": 111}]}, {"point": "saddle 1", "what": "Between the two ends of its descents, Si2–F7 forms.", "unstable_mode_per_cm": "83i", "that_mode_mostly_changes": ["Si2–F7"], "free_energy_at_25_C_kJ_per_mol": {"ωB97M-V": 86.4, "PBE0-D3(BJ)": 91.2, "r²SCAN-D4": 82.8, "LC-ωPBE-D3(BJ)": 89.2, "ωB97M-V in C-PCM": 98.3}, "energy_without_thermal_terms_by_ωB97M-V_kJ_per_mol": 10.3, "centre": "Si2", "centre's_charge": 1.48, "centre's_neighbours": [{"atoms": "Si2–N5", "group": "NH₂(Si), which leaves", "length_ang": 1.912, "bond_order": 0.54, "charge": -0.97, "hydrogen_bonds_accepted": 0}, {"atoms": "Si2–C1", "group": "CH₃", "length_ang": 1.863, "bond_order": 0.87, "charge": -0.89, "angle_from_the_leaving_atom": 102}, {"atoms": "Si2–C3", "group": "CH₃", "length_ang": 1.868, "bond_order": 0.87, "charge": -0.86, "angle_from_the_leaving_atom": 99}, {"atoms": "Si2–C4", "group": "CH₃", "length_ang": 1.865, "bond_order": 0.88, "charge": -0.88, "angle_from_the_leaving_atom": 96}, {"atoms": "Si2–F7", "group": "F", "length_ang": 2.572, "bond_order": 0.1, "charge": -0.71, "hydrogen_bonds_accepted": 2, "angle_from_the_leaving_atom": 171}]}, {"point": "intermediate 1", "what": "an adduct", "molecules": "Si₂C₃H₁₄NF + F⁻ + 3 H₂O", "free_energy_at_25_C_kJ_per_mol": {"ωB97M-V": 53.2, "PBE0-D3(BJ)": 63.8, "r²SCAN-D4": 54.1, "LC-ωPBE-D3(BJ)": 61.7, "ωB97M-V in C-PCM": 61.1}, "energy_without_thermal_terms_by_ωB97M-V_kJ_per_mol": -23.8, "centre": "Si2", "centre's_charge": 1.52, "centre's_neighbours": [{"atoms": "Si2–N5", "group": "NH₂(Si), which leaves", "length_ang": 2.223, "bond_order": 0.3, "charge": -0.98, "hydrogen_bonds_accepted": 0}, {"atoms": "Si2–C1", "group": "CH₃", "length_ang": 1.882, "bond_order": 0.85, "charge": -0.87, "angle_from_the_leaving_atom": 89}, {"atoms": "Si2–C3", "group": "CH₃", "length_ang": 1.878, "bond_order": 0.84, "charge": -0.88, "angle_from_the_leaving_atom": 89}, {"atoms": "Si2–C4", "group": "CH₃", "length_ang": 1.882, "bond_order": 0.85, "charge": -0.88, "angle_from_the_leaving_atom": 84}, {"atoms": "Si2–F7", "group": "F", "length_ang": 1.805, "bond_order": 0.42, "charge": -0.62, "hydrogen_bonds_accepted": 2, "angle_from_the_leaving_atom": 176}]}, {"point": "saddle 2", "what": "Between the two ends of its descents, Si2–N5 breaks.", "unstable_mode_per_cm": "80i", "that_mode_mostly_changes": ["Si2–N5"], "free_energy_at_25_C_kJ_per_mol": {"ωB97M-V": 51.6, "PBE0-D3(BJ)": 62.9, "r²SCAN-D4": 53.5, "LC-ωPBE-D3(BJ)": 61.6, "ωB97M-V in C-PCM": 58.8}, "energy_without_thermal_terms_by_ωB97M-V_kJ_per_mol": -22.1, "note": "By ωB97M-V, with the thermal terms, it lies under a neighbouring minimum, and so is no barrier from that side.", "centre": "Si2", "centre's_charge": 1.54, "centre's_neighbours": [{"atoms": "Si2–N5", "group": "NH₂(Si), which leaves", "length_ang": 2.461, "bond_order": 0.2, "charge": -1.0, "hydrogen_bonds_accepted": 0}, {"atoms": "Si2–C1", "group": "CH₃", "length_ang": 1.872, "bond_order": 0.85, "charge": -0.89, "angle_from_the_leaving_atom": 86}, {"atoms": "Si2–C3", "group": "CH₃", "length_ang": 1.874, "bond_order": 0.85, "charge": -0.88, "angle_from_the_leaving_atom": 86}, {"atoms": "Si2–C4", "group": "CH₃", "length_ang": 1.875, "bond_order": 0.85, "charge": -0.88, "angle_from_the_leaving_atom": 81}, {"atoms": "Si2–F7", "group": "F", "length_ang": 1.754, "bond_order": 0.47, "charge": -0.6, "hydrogen_bonds_accepted": 2, "angle_from_the_leaving_atom": 175}]}, {"point": "the products' complex", "molecules": "SiC₃H₉F + SiH₅N + F⁻ + 3 H₂O", "free_energy_at_25_C_kJ_per_mol": {"ωB97M-V": 3.8, "PBE0-D3(BJ)": 7.9, "r²SCAN-D4": -2.3, "LC-ωPBE-D3(BJ)": 12.3, "ωB97M-V in C-PCM": 14.0}, "energy_without_thermal_terms_by_ωB97M-V_kJ_per_mol": -67.6, "centre": "Si2", "centre's_charge": 1.64, "centre's_neighbours": [{"atoms": "Si2–N5", "group": "NH₂(Si), which leaves", "length_ang": 4.13, "bond_order": 0, "charge": -1.01, "hydrogen_bonds_accepted": 1}, {"atoms": "Si2–C1", "group": "CH₃", "length_ang": 1.855, "bond_order": 0.85, "charge": -0.92}, {"atoms": "Si2–C3", "group": "CH₃", "length_ang": 1.855, "bond_order": 0.85, "charge": -0.91}, {"atoms": "Si2–C4", "group": "CH₃", "length_ang": 1.855, "bond_order": 0.85, "charge": -0.91}, {"atoms": "Si2–F7", "group": "F", "length_ang": 1.667, "bond_order": 0.58, "charge": -0.57, "hydrogen_bonds_accepted": 2}]}], "barrier": {"at_25_C_kJ_per_mol": {"ωB97M-V": 86.4, "PBE0-D3(BJ)": 91.2, "r²SCAN-D4": 82.8, "LC-ωPBE-D3(BJ)": 89.2, "ωB97M-V in C-PCM": 98.3}, "range_over_the_methods_kJ_per_mol": 15.5, "that_range_as_percent_of_ωB97M-V's_barrier": 18, "by_ωB97M-V_it_runs": "from the separate reactants to saddle 1", "its_parts_by_ωB97M-V_kJ_per_mol": {"energy_in_a_vacuum": 61.5, "the_continuum": -51.1, "zero_point_energy": 16.5, "thermal_enthalpy": -4.6, "minus_T_times_entropy": 64.1}, "the_same_rise_by_the_structures'_B3LYP-D4_kJ_per_mol": 89.1}, "rates": [{"celsius": 25, "barrier_by_ωB97M-V_kJ_per_mol": 86.4, "log10_of_the_rate_per_second_with_1_mol_per_L_of_etchant": {"ωB97M-V": -2.3, "PBE0-D3(BJ)": -3.2, "r²SCAN-D4": -1.7, "LC-ωPBE-D3(BJ)": -2.8, "ωB97M-V in C-PCM": -4.4}, "log10_of_the_dilute_rate_constant_from_the_separate_reactants_by_ωB97M-V_L_per_mol_s": -2.3}, {"celsius": 80, "barrier_by_ωB97M-V_kJ_per_mol": 97.9, "log10_of_the_rate_per_second_with_1_mol_per_L_of_etchant": {"ωB97M-V": -1.6, "PBE0-D3(BJ)": -2.3, "r²SCAN-D4": -1.1, "LC-ωPBE-D3(BJ)": -2.0, "ωB97M-V in C-PCM": -3.4}}], "net_reaction": {"about": "That bond's reaction with the neutral reagent, between separate molecules in the continuum with no explicit water, each at 1 mol/L but for water, which is pure. Against eight measured equilibria, ωB97M-V's net reactions are 28 kJ/mol (109%) too favourable for the four in which HF replaces a borate's OH, and 6 (47%) off on average for the rest. Against the NBS tables (Wagman et al., J. Phys. Chem. Ref. Data 11, Suppl. 2, 1982), ωB97M-V in SMD hydrates a lone HF 14 kJ/mol (43%) too weakly, and a water 4 kJ/mol (16%) too strongly, which by itself makes the side with HF too high.", "smiles": "C[Si](C)(C)N[SiH3] + F >> C[Si](C)(C)F + N[SiH3]", "free_energy_at_25_C_kJ_per_mol": {"ωB97M-V": -83.9, "PBE0-D3(BJ)": -78.3, "r²SCAN-D4": -87.9, "LC-ωPBE-D3(BJ)": -78.2, "CCSD(T)": -80.8, "ωB97M-V in C-PCM": -85.0}, "energy_without_thermal_terms_by_ωB97M-V_kJ_per_mol": -78.6}, "other_saddles_or_held_points": {"about": "These are the structures' own B3LYP-D4 energies, with no thermal terms, above the reactants' complex. None is on the paths above.", "list": [{"between": ["the reactants' complex", "the products' complex"], "is_a_saddle": true, "energy_kJ_per_mol": 54.2, "changing_bonds_ang": ["Si–N 1.91", "Si–F 2.67"]}]}, "starts_in_the_search": 10448, "series": ["Si–NHSiH₃, with NH₂ or CH₃ on the centre, in which what changes is the number of CH₃ groups on the centre", "Si(CH₃)₃–NHSiH₃ with each etchant"], "structures_ang": {"the separate cluster": ["C 1.220 1.126 -1.463", "Si 0.318 -0.114 -0.391", "C 1.239 -1.742 -0.429", "C -1.441 -0.344 -0.982", "N 0.229 0.483 1.251", "Si -1.137 0.736 2.265", "H 2.236 1.312 -1.075", "H 1.318 0.758 -2.498", "H 0.686 2.090 -1.490", "H 1.328 -2.123 -1.461", "H 2.259 -1.625 -0.025", "H 0.721 -2.505 0.175", "H -1.993 -1.062 -0.353", "H -1.440 -0.737 -2.013", "H -1.998 0.608 -0.987", "H 1.128 0.674 1.697", "H -2.109 1.698 1.678", "H -1.903 -0.513 2.536", "H -0.661 1.278 3.564"], "the reactants' complex": ["C 1.391 0.862 -1.392", "Si 0.867 1.259 0.355", "C -0.365 2.664 0.381", "C 2.357 1.722 1.390", "N 0.083 -0.177 1.007", "Si -0.356 -0.414 2.663", "F 0.657 -2.783 -0.311", "F 0.484 -2.465 -2.567", "O -2.442 -0.471 -0.424", "O -1.605 -0.866 -3.051", "O -2.006 -3.203 0.213", "H 1.896 1.732 -1.844", "H 2.091 0.012 -1.415", "H 0.523 0.607 -2.019", "H -0.726 2.858 1.404", "H 0.097 3.591 0.004", "H -1.239 2.434 -0.250", "H 2.845 2.628 0.993", "H 2.069 1.928 2.435", "H 3.102 0.908 1.398", "H 0.583 -2.620 -1.457", "H -0.679 0.909 3.252", "H -1.546 -1.296 2.779", "H 0.728 -1.029 3.479", "H 0.367 -1.050 0.538", "H -1.609 -0.268 0.061", "H -2.163 -0.549 -1.366", "H -1.253 -0.048 -3.436", "H -0.813 -1.440 -2.913", "H -1.036 -3.148 0.077", "H -2.302 -2.287 0.016"], "saddle 1": ["C 0.886 0.905 -2.036", "Si 0.388 0.010 -0.481", "C -1.075 0.738 0.424", "C 1.785 -0.886 0.371", "N -0.451 -1.555 -1.192", "Si -1.705 -1.462 -2.473", "F 1.444 1.957 0.826", "F -1.327 -2.607 0.983", "O -0.394 -1.525 3.134", "O 0.468 4.129 -0.077", "O 1.126 0.933 3.226", "H 1.518 1.773 -1.800", "H 1.450 0.234 -2.705", "H 0.002 1.270 -2.585", "H -1.171 1.805 0.175", "H -0.953 0.657 1.511", "H -2.015 0.237 0.149", "H 1.420 -1.482 1.221", "H 2.251 -1.579 -0.350", "H 2.550 -0.189 0.732", "H 0.295 -2.184 -1.517", "H -2.615 -0.349 -2.140", "H -2.432 -2.749 -2.498", "H -1.019 -1.221 -3.759", "H -0.853 -2.044 -0.303", "H -0.769 -1.933 2.296", "H -1.151 -1.438 3.731", "H 0.837 3.261 0.279", "H -0.324 3.874 -0.571", "H 1.230 1.310 2.310", "H 0.604 0.112 3.118"], "intermediate 1": ["C 1.539 -0.693 0.487", "Si 0.305 0.401 -0.420", "C 0.680 0.879 -2.196", "C -1.403 0.846 0.235", "N -0.695 -1.441 -1.160", "Si 0.107 -2.521 -2.299", "F 1.075 1.861 0.311", "F -1.273 -2.539 1.276", "O -0.774 -1.019 3.230", "O 0.065 4.346 -0.094", "O 0.427 1.516 3.128", "H 1.401 -1.774 0.360", "H 2.551 -0.434 0.132", "H 1.511 -0.473 1.564", "H 1.459 0.225 -2.624", "H 1.045 1.915 -2.265", "H -0.214 0.787 -2.832", "H -2.118 0.901 -0.602", "H -1.776 0.083 0.934", "H -1.407 1.817 0.750", "H -0.925 -1.909 -0.247", "H -0.443 -3.898 -2.216", "H 1.555 -2.570 -1.999", "H -0.107 -1.994 -3.666", "H -1.591 -1.127 -1.547", "H -0.959 -1.630 2.436", "H -0.292 -1.568 3.866", "H 0.421 3.442 0.052", "H -0.881 4.261 0.094", "H 0.693 1.693 2.207", "H 0.022 0.618 3.106"], "saddle 2": ["C 0.851 0.979 -2.033", "Si 0.575 0.396 -0.275", "C -1.108 0.729 0.477", "C 1.748 -0.909 0.386", "N -0.457 -1.606 -1.268", "Si -1.675 -1.462 -2.509", "F 1.322 1.745 0.560", "F -1.260 -2.683 1.171", "O -0.354 -1.548 3.223", "O 0.550 4.317 -0.052", "O 1.099 0.830 3.392", "H 1.508 1.863 -2.054", "H 1.313 0.193 -2.650", "H -0.103 1.261 -2.508", "H -1.042 0.681 1.574", "H -1.911 0.057 0.152", "H -1.397 1.761 0.214", "H 1.217 -1.668 0.979", "H 2.247 -1.428 -0.448", "H 2.526 -0.457 1.020", "H 0.348 -2.152 -1.583", "H -2.597 -0.353 -2.168", "H -2.492 -2.695 -2.678", "H -0.999 -1.171 -3.796", "H -0.788 -2.034 -0.375", "H -0.730 -1.996 2.384", "H -1.098 -1.499 3.840", "H 0.824 3.403 0.169", "H 0.106 4.231 -0.909", "H 1.201 1.209 2.502", "H 0.575 0.005 3.262"], "the products' complex": ["C 3.888 0.542 0.267", "Si 2.052 0.649 0.017", "C 1.261 1.950 1.075", "C 1.579 0.762 -1.773", "N -2.056 0.262 -0.129", "Si -2.562 1.622 -1.074", "F 1.442 -0.809 0.547", "F -1.823 -3.445 0.833", "O -0.506 -1.879 2.467", "O -0.465 -2.350 -1.109", "O -3.896 -1.840 0.602", "H 4.365 1.478 -0.071", "H 4.139 0.397 1.330", "H 4.321 -0.289 -0.313", "H 1.626 2.946 0.773", "H 0.165 1.942 0.969", "H 1.511 1.803 2.138", "H 1.944 1.713 -2.197", "H 0.487 0.729 -1.901", "H 2.024 -0.064 -2.351", "H -1.471 -0.442 -0.591", "H -1.477 2.567 -1.459", "H -3.179 1.104 -2.320", "H -3.564 2.387 -0.290", "H -1.011 -2.489 1.863", "H 0.144 -1.451 1.887", "H -1.657 0.459 0.790", "H 0.272 -1.923 -0.645", "H -0.985 -2.798 -0.384", "H -3.402 -1.027 0.342", "H -3.166 -2.505 0.708"]}, "run_times": ["search by a learned potential (OrbMol-v2) plus a model of solvation (31 atoms): 1,070 s on 32 vCPUs (AMD EPYC).", "convergence of saddles, with the descents to their ends, by B3LYP-D4 in C-PCM water, in PySCF, 3 runs (31 atoms): 763 to 1,055 s each on 8 vCPUs (AMD EPYC).", "relaxation of the lowest candidates by B3LYP-D4 in C-PCM water, in PySCF, 3 runs (31 atoms): 532 to 703 s each on 8 vCPUs (AMD EPYC).", "vibrations by B3LYP-D4 in C-PCM water, in PySCF, 5 runs (31 atoms): 524 to 681 s each on 32 vCPUs (AMD EPYC, Intel Xeon).", "search by a learned potential (OrbMol-v2) plus a model of solvation, 3 runs (12 to 19 atoms): 19 to 333 s each on 16 vCPUs (AMD EPYC, Intel Xeon).", "relaxation of the lowest candidates by B3LYP-D4 in C-PCM water, in PySCF, 5 runs (2 to 19 atoms): 12 to 205 s each on 4 vCPUs (AMD EPYC).", "vibrations by B3LYP-D4 in C-PCM water, in PySCF (19 atoms): 231 s on 16 vCPUs (AMD EPYC).", "vibrations by B3LYP-D4 in C-PCM water, in PySCF, 4 runs (2 to 14 atoms): 7 to 202 s each on 4 vCPUs (AMD EPYC).", "search by a learned potential (OrbMol-v2) plus a model of solvation, 2 runs (2 to 7 atoms): 11 to 22 s each on 4 vCPUs (AMD EPYC).", "def2-TZVPD single points in PySCF, in four functionals in SMD water, and in ωB97M-V also in C-PCM and a vacuum, 10 runs (2 to 31 atoms): 11 to 1,280 s each on 4 vCPUs (AMD EPYC, Intel Xeon)."]}